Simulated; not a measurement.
{"material": "Ir₂Si on GaN(0001)", "family": "contacts to nitride semiconductors", "design": {"semiconductor": "GaN", "face": "(0001)", "contact": "Ir2Si"}, "name": "Ir₂Si on GaN(0001)", "semiconductor": "GaN", "semiconductor_face": "(0001)", "contact": "Ir2Si", "contact_structure": "Co₂Si type", "contact_space_group": "Pnma", "spin": "none, so any magnetic order is left out", "terminating_element": null, "segregated_element": null, "method": "Periodic cells of alternating semiconductor and contact, each with two interfaces and its own orientation of the contact, which takes the strain. The learned potential PET-MAD chose each cell's endings and arrangement. Our DFT code then relaxed all but the semiconductor's middle in r²SCAN (PAW, 480 eV). A barrier joins r²SCAN's Fermi level to the bulk's HSE06 band edges through the electrostatic potential in that middle, with spin–orbit coupling in the valence edge. It is the named face's, and the interface energy is the mean of that face's and the opposite one's. The interface energy is against the bulk semiconductor and the strained contact, whose strain energy is the learned potential's, at the chemical potentials given, which are in the middle of any range that is left free, and against the pure element for any added atoms. That with no reservoir has each cell at the potentials that favour it least, of those that the two crystals allow. A relaxation has settled once its forces are under 0.12 eV/Å and the next step promises under 0.03 eV, or once they are under 0.35 eV/Å and two steps have gained under 0.03 eV.", "check_against_measurements": {"summary": "This method failed its comparison with measurements on such contacts. Against published electron barriers of 13 contacts on GaN and AlN, it was 1.16 eV off (root mean square), though studies of n-type and p-type layers differ by more than that among themselves. Within one study, the difference between two contacts was 1.00 eV off, which is worse than the 0.42 eV of predicting none. AlGaN₂, BN, most compounds and interface energies are unchecked. That comparison came before the search was made to favour stoichiometric faces, and a rerun of most of its cases was still worse than predicting none. The calculated gaps of GaN and AlN are 3.15 and 5.61 eV, against a measured 3.43 (Liu et al., MRS Proceedings) and 6.02 (Physical Review B 82, 075208, 2010). So these values are this method's, and aren't known to be a real contact's.", "properties": {}}, "notes": ["on this polar face the barrier is rough, as the potential's slope in the semiconductor's middle is followed in a straight line to the face", "every interface is clean and at 0 K; the search lets the outer 3 to 4 Å of each crystal mix, which for a reactive metal can take up most or all of the contact, as that may be only 11 Å thick", "the search is short and can miss the lowest arrangement, and the barriers have no image lowering or band bending", "the k-mesh is shifted to leave out the zone's centre, so states at a band's very edge aren't sampled; a negative barrier means that the Fermi level lies in the band, and its size is rough", "VASP supplied the band edges' small steps from the k-mesh to the true extrema, and the spin–orbit shift", "in choosing the cells, any more or less N than a stoichiometric face has was priced at whichever end of the semiconductor's range of chemical potentials favours it least", "the search could add or remove outer atoms, so the element that meets the contact needn't be the one that usually ends this face"], "caution": "Some of these results are doubtful; see the notes after them.", "electron_barrier_eV": 0.71, "hole_barrier_eV": 2.44, "hse06_band_gap_eV": 3.15, "interface_energy_J_per_m2": 1.42, "interface_energy_with_no_reservoir_J_per_m2": 1.9, "values_are": "means over the cells", "cells_without_a_result": 0, "barrier_standard_error_eV": 0.43, "barrier_standard_error_is": "from these cells' scatter", "chemical_potentials_against_the_elements_eV": {"Ga": -0.65, "N": -0.65, "Ir": -0.37, "Si": -0.74}, "cells": [{"contact_face": "(100)", "contact_strains_percent": [5.9, -4.8], "area_angstrom2": 61.6, "formula": "Ga63Ir41N63Si26", "electron_barrier_eV": 0.28, "hole_barrier_eV": 2.87, "interface_energy_J_per_m2": 1.59, "rough_electron_barrier_at_the_opposite_face_eV": 0.31, "k_mesh": [4, 4, 1], "largest_force_eV_per_angstrom": 0.096, "relaxation_settled": true, "thickest_mixed_layer_angstrom": 0.0, "contact_atoms": 67, "contact_atoms_over_3.6_angstrom_from_the_semiconductors": 49, "structure_from_the_learned_potential": {"lattice_angstrom": [[-1.594, 8.284, 0.0], [-6.377, -5.523, 0.0], [0.503, 0.074, 39.131]], "species": ["Si", "Si", "Ir", "Ir", "Ir", "Ir", "Ir", "Ir", "Ir", "Ir", "Ir", "Si", "Si", "Si", "Si", "Si", "N", "N", "N", "N", "N", "N", "N", "Ga", "Ga", "Ga", "Ga", "Ga", "Ga", "Ga", "N", "N", "N", "N", "N", "N", "N", "Ga", "Ga", "Ga", "Ga", "Ga", "Ga", "Ga", "N", "N", "N", "N", "N", "N", "N", "Ga", "Ga", "Ga", "Ga", "Ga", "Ga", "Ga", "N", "N", "N", "N", "N", "N", "N", "Ga", "Ga", "Ga", "Ga", "Ga", "Ga", "Ga", "N", "N", "N", "N", "N", "N", "N", "Ga", "Ga", "Ga", "Ga", "Ga", "Ga", "Ga", "N", "N", "N", "N", "N", "N", "N", "Ga", "Ga", "Ga", "Ga", "Ga", "Ga", "Ga", "N", "N", "N", "N", "N", "N", "N", "Ga", "Ga", "Ga", "Ga", "Ga", "Ga", "Ga", "N", "N", "N", "Ga", "N", "N", "N", "N", "Ga", "Ga", "Ga", "Ga", "Ga", "Ga", "N", "Ga", "N", "N", "N", "N", "N", "Ga", "Ga", "Ga", "Ga", "Ga", "N", "Ga", "Si", "Si", "Ir", "Si", "Si", "Ir", "Ir", "Ir", "Si", "Ir", "Ir", "Ir", "Ir", "Si", "Si", "Si", "Si", "Ir", "Ir", "Ir", "Ir", "Ir", "Ir", "Ir", "Ir", "Si", "Si", "Si", "Si", "Ir", "Ir", "Ir", "Ir", "Ir", "Ir", "Ir", "Ir", "Si", "Si", "Si", "Si", "Ir", "Ir", "Ir", "Ir", "Ir", "Ir", "Ir", "Ir", "Si", "Si"], "cartesian_positions_angstrom": [[-5.11, -3.671, -15.175], [-5.85, 0.302, -15.273], [-1.807, 5.53, -14.862], [-0.89, 1.034, -14.487], [-3.71, 1.024, -14.297], [-6.279, -1.93, -14.001], [-6.447, 2.325, -13.98], [-4.677, 4.559, -13.963], [-2.209, -1.223, -13.561], [-2.294, 3.146, -13.094], [-5.803, 0.164, -12.624], [-4.615, 2.673, -12.518], [-0.278, -0.214, -12.585], [-4.501, -2.421, -12.606], [-2.899, 5.261, -12.426], [-3.577, -0.014, -12.211], [-0.059, -0.017, -10.824], [-4.792, 2.757, -10.733], [-4.712, -2.74, -10.818], [-3.128, 5.494, -10.676], [-1.633, 2.766, -10.781], [-6.378, -0.019, -10.63], [-3.204, 0.038, -10.527], [-6.41, -3.644, -10.217], [-6.402, 1.833, -10.085], [-4.771, 4.593, -10.059], [-1.596, -0.94, -10.021], [-1.544, 4.528, -10.027], [-3.143, 1.915, -9.987], [-4.833, -0.94, -9.949], [-6.366, -3.68, -8.212], [-6.382, 1.856, -8.137], [-4.78, 4.606, -8.13], [-1.587, -0.924, -8.101], [-1.584, 4.599, -8.088], [-3.189, 1.853, -8.067], [-4.784, -0.935, -8.046], [-6.372, -5.501, -7.476], [-1.568, 2.758, -7.456], [-3.18, 5.516, -7.449], [-4.79, 2.767, -7.448], [-4.793, -2.784, -7.454], [-6.385, 0.017, -7.44], [-3.183, 0.003, -7.437], [-4.785, -2.77, -5.518], [-6.377, 0.009, -5.506], [-3.185, -0.001, -5.504], [-4.785, 2.764, -5.513], [0.001, 0.006, -5.532], [-1.583, 2.758, -5.515], [-3.19, 5.521, -5.513], [-6.375, -3.684, -4.856], [-1.592, 4.601, -4.862], [-4.782, -0.922, -4.864], [-6.379, 1.848, -4.86], [-1.589, -0.92, -4.863], [-3.185, 1.844, -4.864], [-4.782, 4.603, -4.859], [-6.377, -3.682, -2.917], [-1.594, 4.602, -2.917], [-4.783, -0.92, -2.917], [-6.377, 1.841, -2.917], [-1.594, -0.92, -2.917], [-3.188, 1.841, -2.917], [-4.783, 4.602, -2.917], [-4.783, -2.761, -2.277], [-6.377, 0.0, -2.277], [-3.188, 0.0, -2.277], [-4.783, 2.761, -2.277], [0.0, 0.0, -2.277], [-1.594, 2.761, -2.277], [-3.188, 5.522, -2.277], [-4.783, -2.761, -0.32], [-6.377, 0.0, -0.32], [-3.188, 0.0, -0.32], [-4.783, 2.761, -0.32], [0.0, 0.0, -0.32], [-1.594, 2.761, -0.32], [-3.188, 5.522, -0.32], [-6.377, -3.682, 0.32], [-1.594, 4.602, 0.32], [-4.783, -0.92, 0.32], [-6.377, 1.841, 0.32], [-1.594, -0.92, 0.32], [-3.188, 1.841, 0.32], [-4.783, 4.602, 0.32], [-6.377, -3.682, 2.277], [-1.594, 4.602, 2.277], [-4.783, -0.92, 2.277], [-6.377, 1.841, 2.277], [-1.594, -0.92, 2.277], [-3.188, 1.841, 2.277], [-4.783, 4.602, 2.277], [-4.783, -2.761, 2.917], [-6.377, 0.0, 2.917], [-3.188, 0.0, 2.917], [-4.783, 2.761, 2.917], [0.0, 0.0, 2.917], [-1.594, 2.761, 2.917], [-3.188, 5.522, 2.917], [-4.792, -2.763, 4.877], [-6.383, -0.004, 4.879], [-3.188, -0.006, 4.882], [-4.788, 2.763, 4.906], [-0.006, 0.004, 4.881], [-1.582, 2.764, 4.877], [-3.184, 5.521, 4.883], [-6.377, -3.684, 5.531], [-1.593, 4.596, 5.523], [-4.789, -0.926, 5.503], [-6.404, 1.828, 5.481], [-1.589, -0.924, 5.514], [-3.163, 1.838, 5.464], [-4.788, 4.632, 5.478], [-4.784, -0.943, 7.452], [-3.172, 1.867, 7.456], [-1.59, -0.931, 7.475], [-4.789, 2.765, 7.764], [-6.389, -3.693, 7.496], [-1.583, 4.602, 7.485], [-6.392, 1.835, 7.49], [-4.798, 4.618, 7.484], [-3.202, 0.008, 8.038], [-3.179, 5.509, 8.11], [-4.812, -2.765, 8.153], [-6.351, -0.016, 8.119], [-1.579, 2.774, 8.163], [-0.016, 0.002, 8.159], [-3.228, 0.083, 9.936], [-4.808, 4.88, 10.932], [-3.192, 5.485, 10.051], [-6.307, -0.017, 10.052], [-4.828, -2.767, 10.095], [-1.588, 2.787, 10.116], [-0.046, -0.031, 10.109], [-1.553, 4.666, 10.767], [-1.738, -0.937, 10.641], [-4.703, -0.911, 10.784], [-6.373, -3.717, 10.908], [-3.073, 1.779, 10.843], [-4.883, 2.822, 10.976], [-6.586, 1.688, 10.952], [-4.613, 2.839, 12.719], [-0.834, -0.595, 12.955], [-3.174, -1.231, 12.892], [-1.294, 3.585, 13.12], [-4.215, -3.302, 13.582], [-7.226, 0.396, 13.164], [-6.504, -3.943, 13.477], [-2.844, 1.588, 13.344], [-4.895, 0.468, 13.625], [-6.102, 2.658, 14.455], [-5.492, -1.544, 14.615], [-1.033, -0.749, 15.234], [-1.768, 3.315, 15.366], [-3.311, -1.2, 15.6], [-4.061, 2.922, 15.643], [-7.423, 0.195, 15.799], [-6.58, -4.03, 16.047], [-5.058, 0.673, 16.241], [-4.143, -3.49, 16.2], [-2.414, 1.057, 16.939], [-3.151, 5.266, 16.929], [-7.045, 2.391, 17.198], [-6.202, -1.784, 17.239], [-4.368, 2.851, 18.001], [-3.567, -1.28, 17.986], [-1.998, 3.361, 18.134], [-1.195, -0.834, 18.172], [-5.195, 0.547, 18.678], [-4.407, -3.582, 18.64], [-7.525, 0.121, 18.889], [-6.758, -4.021, 18.833], [-3.02, 0.943, 19.602], [-3.858, 5.125, 19.613], [-6.391, 2.515, 19.877], [-5.554, -1.682, 19.886], [-1.849, 3.339, 20.544], [-1.039, -0.779, 20.61], [-4.214, 2.919, 20.697], [-3.398, -1.273, 20.879], [-7.413, 0.118, 21.301], [-6.581, -3.997, 21.249], [-5.028, 0.634, 21.462], [-4.302, -3.552, 21.613], [-2.302, 1.122, 22.242], [-3.189, 5.237, 22.249], [-6.973, 2.259, 22.573], [-6.318, -1.722, 22.518], [-4.246, 2.877, 23.03], [-3.6, -1.246, 23.287], [-1.961, 3.209, 23.684], [-1.21, -0.844, 23.256]]}, "structure_relaxed_in_r2scan": {"lattice_angstrom": [[-1.594, 8.284, 0.0], [-6.377, -5.523, 0.0], [0.46, 0.062, 39.156]], "species": ["Si", "Si", "Ir", "Ir", "Ir", "Ir", "Ir", "Ir", "Ir", "Ir", "Ir", "Si", "Si", "Si", "Si", "Si", "N", "N", "N", "N", "N", "N", "N", "Ga", "Ga", "Ga", "Ga", "Ga", "Ga", "Ga", "N", "N", "N", "N", "N", "N", "N", "Ga", "Ga", "Ga", "Ga", "Ga", "Ga", "Ga", "N", "N", "N", "N", "N", "N", "N", "Ga", "Ga", "Ga", "Ga", "Ga", "Ga", "Ga", "N", "N", "N", "N", "N", "N", "N", "Ga", "Ga", "Ga", "Ga", "Ga", "Ga", "Ga", "N", "N", "N", "N", "N", "N", "N", "Ga", "Ga", "Ga", "Ga", "Ga", "Ga", "Ga", "N", "N", "N", "N", "N", "N", "N", "Ga", "Ga", "Ga", "Ga", "Ga", "Ga", "Ga", "N", "N", "N", "N", "N", "N", "N", "Ga", "Ga", "Ga", "Ga", "Ga", "Ga", "Ga", "N", "N", "N", "Ga", "N", "N", "N", "N", "Ga", "Ga", "Ga", "Ga", "Ga", "Ga", "N", "Ga", "N", "N", "N", "N", "N", "Ga", "Ga", "Ga", "Ga", "Ga", "N", "Ga", "Si", "Si", "Ir", "Si", "Si", "Ir", "Ir", "Ir", "Si", "Ir", "Ir", "Ir", "Ir", "Si", "Si", "Si", "Si", "Ir", "Ir", "Ir", "Ir", "Ir", "Ir", "Ir", "Ir", "Si", "Si", "Si", "Si", "Ir", "Ir", "Ir", "Ir", "Ir", "Ir", "Ir", "Ir", "Si", "Si", "Si", "Si", "Ir", "Ir", "Ir", "Ir", "Ir", "Ir", "Ir", "Ir", "Si", "Si"], "cartesian_positions_angstrom": [[-5.139, -3.716, -15.195], [-5.791, 0.312, -15.28], [-1.732, 5.601, -14.785], [-0.929, 1.065, -14.477], [-3.734, 1.017, -14.241], [-6.26, -1.945, -13.985], [-6.478, 2.383, -13.96], [-4.659, 4.629, -13.99], [-2.224, -1.196, -13.527], [-2.334, 3.18, -13.204], [-5.914, 0.178, -12.604], [-4.633, 2.674, -12.55], [-0.3, -0.197, -12.584], [-4.505, -2.418, -12.596], [-2.813, 5.311, -12.448], [-3.675, -0.043, -12.21], [-0.068, -0.005, -10.81], [-4.783, 2.76, -10.743], [-4.721, -2.744, -10.8], [-3.116, 5.497, -10.683], [-1.634, 2.762, -10.7], [-6.39, -0.009, -10.558], [-3.24, 0.029, -10.524], [-6.417, -3.642, -10.207], [-6.403, 1.846, -10.098], [-4.759, 4.595, -10.09], [-1.614, -0.935, -10.046], [-1.554, 4.527, -10.013], [-3.154, 1.904, -9.997], [-4.851, -0.943, -9.933], [-6.364, -3.684, -8.185], [-6.382, 1.861, -8.128], [-4.777, 4.604, -8.137], [-1.593, -0.924, -8.107], [-1.59, 4.599, -8.057], [-3.198, 1.847, -8.057], [-4.787, -0.942, -8.022], [-6.376, -5.506, -7.484], [-1.574, 2.752, -7.466], [-3.185, 5.517, -7.458], [-4.791, 2.769, -7.457], [-4.789, -2.793, -7.457], [-6.388, 0.019, -7.449], [-3.185, -0.0, -7.445], [-4.784, -2.773, -5.508], [-6.377, 0.01, -5.5], [-3.185, -0.002, -5.499], [-4.785, 2.765, -5.508], [-0.002, 0.002, -5.525], [-1.585, 2.756, -5.509], [-3.192, 5.522, -5.508], [-6.377, -3.687, -4.864], [-1.593, 4.6, -4.873], [-4.784, -0.923, -4.873], [-6.38, 1.847, -4.867], [-1.591, -0.921, -4.869], [-3.186, 1.842, -4.872], [-4.783, 4.602, -4.864], [-6.377, -3.682, -2.917], [-1.594, 4.602, -2.917], [-4.783, -0.92, -2.917], [-6.377, 1.841, -2.917], [-1.594, -0.92, -2.917], [-3.188, 1.841, -2.917], [-4.783, 4.602, -2.917], [-4.783, -2.761, -2.277], [-6.377, 0.0, -2.277], [-3.188, 0.0, -2.277], [-4.783, 2.761, -2.277], [0.0, 0.0, -2.277], [-1.594, 2.761, -2.277], [-3.188, 5.522, -2.277], [-4.783, -2.761, -0.32], [-6.377, 0.0, -0.32], [-3.188, 0.0, -0.32], [-4.783, 2.761, -0.32], [0.0, 0.0, -0.32], [-1.594, 2.761, -0.32], [-3.188, 5.522, -0.32], [-6.377, -3.682, 0.32], [-1.594, 4.602, 0.32], [-4.783, -0.92, 0.32], [-6.377, 1.841, 0.32], [-1.594, -0.92, 0.32], [-3.188, 1.841, 0.32], [-4.783, 4.602, 0.32], [-6.377, -3.682, 2.277], [-1.594, 4.602, 2.277], [-4.783, -0.92, 2.277], [-6.377, 1.841, 2.277], [-1.594, -0.92, 2.277], [-3.188, 1.841, 2.277], [-4.783, 4.602, 2.277], [-4.783, -2.761, 2.917], [-6.377, 0.0, 2.917], [-3.188, 0.0, 2.917], [-4.783, 2.761, 2.917], [0.0, 0.0, 2.917], [-1.594, 2.761, 2.917], [-3.188, 5.522, 2.917], [-4.79, -2.765, 4.866], [-6.382, -0.002, 4.867], [-3.187, -0.004, 4.871], [-4.789, 2.765, 4.887], [-0.005, 0.001, 4.87], [-1.583, 2.764, 4.866], [-3.187, 5.52, 4.871], [-6.378, -3.686, 5.532], [-1.594, 4.599, 5.526], [-4.791, -0.928, 5.505], [-6.401, 1.83, 5.492], [-1.589, -0.926, 5.52], [-3.168, 1.842, 5.472], [-4.789, 4.628, 5.492], [-4.787, -0.945, 7.436], [-3.175, 1.866, 7.442], [-1.59, -0.934, 7.462], [-4.788, 2.765, 7.814], [-6.387, -3.694, 7.476], [-1.585, 4.608, 7.468], [-6.39, 1.838, 7.478], [-4.796, 4.616, 7.479], [-3.203, 0.001, 8.043], [-3.177, 5.509, 8.137], [-4.814, -2.766, 8.168], [-6.35, -0.017, 8.132], [-1.575, 2.779, 8.158], [-0.018, 0.002, 8.171], [-3.236, 0.086, 9.926], [-4.82, 4.908, 10.974], [-3.191, 5.498, 10.067], [-6.312, -0.013, 10.046], [-4.836, -2.759, 10.093], [-1.59, 2.795, 10.085], [-0.052, -0.025, 10.103], [-1.552, 4.66, 10.788], [-1.741, -0.916, 10.673], [-4.706, -0.908, 10.806], [-6.382, -3.717, 10.919], [-3.086, 1.8, 10.808], [-4.904, 2.841, 10.955], [-6.599, 1.688, 10.972], [-4.616, 2.832, 12.714], [-0.836, -0.659, 12.99], [-3.188, -1.283, 12.884], [-1.262, 3.578, 13.116], [-4.231, -3.32, 13.626], [-7.171, 0.373, 13.143], [-6.511, -3.982, 13.471], [-2.828, 1.591, 13.245], [-4.846, 0.479, 13.665], [-6.07, 2.656, 14.483], [-5.48, -1.536, 14.622], [-1.03, -0.743, 15.265], [-1.761, 3.316, 15.356], [-3.295, -1.224, 15.635], [-4.052, 2.941, 15.72], [-7.398, 0.19, 15.824], [-6.567, -4.036, 16.02], [-5.016, 0.663, 16.27], [-4.15, -3.488, 16.253], [-2.398, 1.126, 16.974], [-3.138, 5.274, 16.932], [-7.057, 2.358, 17.192], [-6.22, -1.776, 17.235], [-4.406, 2.85, 18.052], [-3.562, -1.292, 17.984], [-2.011, 3.357, 18.163], [-1.202, -0.826, 18.217], [-5.193, 0.556, 18.721], [-4.404, -3.556, 18.701], [-7.534, 0.126, 18.895], [-6.737, -4.058, 18.85], [-3.017, 0.931, 19.64], [-3.86, 5.126, 19.664], [-6.391, 2.527, 19.927], [-5.541, -1.642, 19.909], [-1.827, 3.338, 20.543], [-1.059, -0.77, 20.663], [-4.195, 2.913, 20.724], [-3.411, -1.268, 20.969], [-7.367, 0.13, 21.277], [-6.584, -3.993, 21.241], [-5.01, 0.637, 21.507], [-4.323, -3.519, 21.638], [-2.304, 1.163, 22.302], [-3.111, 5.216, 22.297], [-7.003, 2.253, 22.611], [-6.33, -1.726, 22.558], [-4.302, 2.889, 23.037], [-3.586, -1.357, 23.387], [-2.024, 3.265, 23.631], [-1.242, -0.825, 23.287]]}}, {"contact_face": "(001)", "contact_strains_percent": [6.7, 4.6], "area_angstrom2": 70.4, "formula": "Ga72Ir44N72Si27", "electron_barrier_eV": 1.13, "hole_barrier_eV": 2.02, "interface_energy_J_per_m2": 1.25, "rough_electron_barrier_at_the_opposite_face_eV": 0.58, "k_mesh": [6, 2, 1], "largest_force_eV_per_angstrom": 0.057, "relaxation_settled": true, "thickest_mixed_layer_angstrom": 0.0, "contact_atoms": 71, "contact_atoms_over_3.6_angstrom_from_the_semiconductors": 50, "structure_from_the_learned_potential": {"lattice_angstrom": [[0.0, 5.523, 0.0], [-12.754, 0.0, 0.0], [3.307, 1.99, 38.141]], "species": ["Ir", "Ir", "Ir", "Ir", "Si", "Si", "Ir", "Si", "Ir", "Ir", "Ir", "Ir", "Ir", "Ir", "Ir", "Si", "Si", "Si", "Si", "Si", "N", "N", "N", "N", "N", "N", "N", "N", "Ga", "Ga", "Ga", "Ga", "Ga", "Ga", "Ga", "Ga", "N", "N", "N", "N", "N", "N", "N", "N", "Ga", "Ga", "Ga", "Ga", "Ga", "Ga", "Ga", "Ga", "N", "N", "N", "N", "N", "N", "N", "N", "Ga", "Ga", "Ga", "Ga", "Ga", "Ga", "Ga", "Ga", "N", "N", "N", "N", "N", "N", "N", "N", "Ga", "Ga", "Ga", "Ga", "Ga", "Ga", "Ga", "Ga", "N", "N", "N", "N", "N", "N", "N", "N", "Ga", "Ga", "Ga", "Ga", "Ga", "Ga", "Ga", "Ga", "N", "N", "N", "N", "N", "N", "N", "N", "Ga", "Ga", "Ga", "Ga", "Ga", "Ga", "Ga", "Ga", "N", "N", "N", "N", "N", "N", "N", "N", "Ga", "Ga", "Ga", "Ga", "Ga", "Ga", "Ga", "Ga", "N", "N", "N", "N", "N", "N", "N", "Ga", "Ga", "Ga", "N", "Ga", "Ga", "Ga", "Ga", "Ga", "N", "N", "N", "N", "N", "N", "N", "Ga", "Ga", "Ga", "Ga", "N", "Ga", "Ga", "Ga", "Ga", "Si", "Ir", "Ir", "Si", "Si", "Si", "Ir", "Ir", "Ir", "Ir", "Si", "Ir", "Ir", "Si", "Si", "Ir", "Ir", "Ir", "Ir", "Ir", "Ir", "Si", "Si", "Si", "Ir", "Ir", "Ir", "Ir", "Ir", "Ir", "Si", "Si", "Si", "Ir", "Ir", "Ir", "Ir", "Ir", "Ir", "Si", "Si", "Si", "Ir", "Ir", "Ir", "Ir", "Ir", "Ir", "Si", "Si", "Si"], "cartesian_positions_angstrom": [[-7.345, 0.808, -15.734], [-3.172, 0.965, -15.554], [-11.552, 0.935, -15.365], [-7.038, 3.534, -15.069], [-1.464, 5.095, -14.233], [-4.795, 4.821, -14.427], [-0.356, 2.972, -14.13], [-8.523, 5.042, -14.118], [-10.722, 4.232, -14.076], [-5.374, 1.669, -14.041], [-9.179, 1.911, -13.843], [-3.143, 3.126, -13.828], [-3.128, 0.381, -12.855], [-12.626, 0.509, -12.724], [-6.45, 4.935, -12.726], [-7.448, 2.766, -12.576], [-11.225, 2.53, -12.552], [-10.217, 0.25, -12.482], [-1.595, 2.162, -12.323], [-4.898, 3.157, -12.328], [-9.645, 5.516, -10.811], [-7.902, 2.72, -10.783], [-11.153, 2.762, -10.756], [-3.195, 0.03, -10.704], [-1.579, 2.732, -10.662], [-6.365, -0.002, -10.678], [-12.751, -0.0, -10.647], [-4.753, 2.814, -10.626], [-7.972, 4.605, -10.149], [-1.613, 4.624, -10.115], [-9.524, 1.845, -10.106], [-11.204, 4.58, -10.035], [-6.346, 1.806, -10.028], [-3.189, 1.82, -9.993], [-12.721, 1.812, -9.99], [-4.763, 4.684, -9.986], [-7.99, 4.601, -8.175], [-9.555, 1.838, -8.163], [-1.597, 4.6, -8.132], [-11.154, 4.589, -8.108], [-6.371, 1.842, -8.1], [-12.738, 1.847, -8.069], [-3.187, 1.847, -8.07], [-4.779, 4.613, -8.062], [-7.972, 2.771, -7.478], [-9.561, 5.522, -7.476], [-6.395, 5.518, -7.458], [-0.007, 5.511, -7.456], [-1.588, 2.778, -7.445], [-11.139, 2.756, -7.445], [-3.172, -0.001, -7.432], [-4.781, 2.768, -7.433], [-9.563, 0.003, -5.532], [-11.149, 2.759, -5.511], [-6.387, -0.001, -5.517], [-7.973, 2.765, -5.533], [-3.184, 0.0, -5.497], [-4.784, 2.761, -5.499], [0.003, -0.004, -5.514], [-1.59, 2.764, -5.506], [-11.155, 4.604, -4.865], [0.004, 1.84, -4.864], [-7.975, 4.602, -4.864], [-9.558, 1.84, -4.863], [-4.785, 4.606, -4.862], [-6.381, 1.841, -4.865], [-1.59, 4.602, -4.855], [-3.185, 1.844, -4.858], [-11.16, 4.602, -2.917], [0.0, 1.841, -2.917], [-7.971, 4.602, -2.917], [-9.565, 1.841, -2.917], [-4.783, 4.602, -2.917], [-6.377, 1.841, -2.917], [-1.594, 4.602, -2.917], [-3.188, 1.841, -2.917], [-9.565, 0.0, -2.277], [-11.16, 2.761, -2.277], [-6.377, 0.0, -2.277], [-7.971, 2.761, -2.277], [-3.188, 0.0, -2.277], [-4.783, 2.761, -2.277], [0.0, 0.0, -2.277], [-1.594, 2.761, -2.277], [-9.565, 0.0, -0.32], [-11.16, 2.761, -0.32], [-6.377, 0.0, -0.32], [-7.971, 2.761, -0.32], [-3.188, 0.0, -0.32], [-4.783, 2.761, -0.32], [0.0, 0.0, -0.32], [-1.594, 2.761, -0.32], [-11.16, 4.602, 0.32], [0.0, 1.841, 0.32], [-7.971, 4.602, 0.32], [-9.565, 1.841, 0.32], [-4.783, 4.602, 0.32], [-6.377, 1.841, 0.32], [-1.594, 4.602, 0.32], [-3.188, 1.841, 0.32], [-11.16, 4.602, 2.277], [0.0, 1.841, 2.277], [-7.971, 4.602, 2.277], [-9.565, 1.841, 2.277], [-4.783, 4.602, 2.277], [-6.377, 1.841, 2.277], [-1.594, 4.602, 2.277], [-3.188, 1.841, 2.277], [-9.565, 0.0, 2.917], [-11.16, 2.761, 2.917], [-6.377, 0.0, 2.917], [-7.971, 2.761, 2.917], [-3.188, 0.0, 2.917], [-4.783, 2.761, 2.917], [0.0, 0.0, 2.917], [-1.594, 2.761, 2.917], [-9.549, -0.003, 4.885], [-11.144, 2.759, 4.869], [-6.386, 0.002, 4.891], [-7.964, 2.765, 4.899], [-3.21, -0.007, 4.87], [-4.808, 2.767, 4.887], [0.009, -0.005, 4.851], [-1.6, 2.757, 4.862], [-11.149, 4.604, 5.488], [0.011, 1.836, 5.46], [-7.962, 4.602, 5.556], [-9.552, 1.836, 5.522], [-4.806, 4.606, 5.534], [-6.388, 1.828, 5.552], [-1.593, 4.612, 5.453], [-3.21, 1.843, 5.47], [-1.586, 4.621, 7.388], [-11.157, 4.604, 7.438], [0.009, 1.829, 7.4], [-3.216, 1.849, 7.417], [-9.552, 1.832, 7.492], [-4.81, 4.613, 7.523], [-7.957, 4.604, 7.554], [-6.388, 5.512, 8.262], [-1.593, 2.771, 7.933], [-11.168, 2.766, 8.039], [-6.39, 1.81, 7.548], [0.003, 5.522, 8.051], [-7.972, 2.76, 8.163], [-4.794, 2.759, 8.098], [-9.584, -0.016, 8.13], [-3.166, 0.008, 8.026], [-1.586, 2.783, 9.846], [-11.219, 2.756, 9.984], [-0.02, 0.026, 10.011], [-7.997, 2.726, 10.126], [-3.06, 0.042, 9.957], [-9.699, -0.028, 10.076], [-4.758, 2.778, 10.059], [-6.345, 2.026, 10.89], [-0.062, 1.869, 10.576], [-9.648, 1.782, 10.667], [-3.124, 1.855, 10.579], [-6.266, 0.053, 10.343], [-1.534, 4.594, 10.699], [-11.32, 4.594, 10.841], [-4.442, 4.554, 10.752], [-8.564, 4.327, 11.085], [-6.352, 5.264, 12.093], [-10.509, 3.101, 12.734], [-1.799, 2.915, 12.537], [-12.595, 1.7, 13.312], [-3.766, 1.703, 13.199], [-8.608, 1.731, 13.29], [-12.598, 4.84, 13.468], [-8.186, 4.89, 13.472], [-4.286, 4.897, 13.234], [-6.183, 1.484, 13.683], [-6.2, 3.983, 14.518], [-10.531, 1.102, 14.612], [-2.023, 0.912, 14.65], [-10.558, 4.272, 14.759], [-2.009, 4.091, 14.466], [-12.778, 2.722, 15.51], [-4.143, 2.876, 15.214], [-8.213, 2.706, 15.388], [-4.574, 5.708, 15.837], [-8.439, 5.542, 16.116], [-12.493, 5.434, 16.144], [-1.876, 1.746, 16.856], [-6.417, 1.399, 16.69], [-10.394, 1.289, 16.941], [-2.218, 4.161, 16.788], [-6.323, 3.857, 16.993], [-10.416, 3.67, 17.031], [-4.127, 2.181, 17.927], [-8.294, 2.076, 18.208], [-12.435, 1.87, 18.166], [-4.219, 4.67, 18.035], [-8.307, 4.485, 18.309], [-12.685, 4.304, 18.197], [-2.009, 0.46, 18.816], [-6.175, 0.381, 18.962], [-10.276, 0.236, 19.051], [-1.844, 3.236, 19.42], [-6.166, 3.143, 19.697], [-10.41, 3.066, 19.775], [-4.12, 1.732, 20.264], [-8.292, 1.777, 20.633], [-12.44, 1.727, 20.52], [-4.015, 4.857, 20.426], [-8.271, 4.833, 20.69], [-12.511, 4.849, 20.501], [-1.936, 1.184, 21.384], [-6.155, 1.028, 21.641], [-10.374, 1.022, 21.708], [-1.87, 4.222, 21.654], [-6.194, 4.142, 21.885], [-10.455, 4.059, 21.925]]}, "structure_relaxed_in_r2scan": {"lattice_angstrom": [[0.0, 5.523, 0.0], [-12.754, 0.0, 0.0], [3.294, 1.937, 38.15]], "species": ["Ir", "Ir", "Ir", "Ir", "Si", "Si", "Ir", "Si", "Ir", "Ir", "Ir", "Ir", "Ir", "Ir", "Ir", "Si", "Si", "Si", "Si", "Si", "N", "N", "N", "N", "N", "N", "N", "N", "Ga", "Ga", "Ga", "Ga", "Ga", "Ga", "Ga", "Ga", "N", "N", "N", "N", "N", "N", "N", "N", "Ga", "Ga", "Ga", "Ga", "Ga", "Ga", "Ga", "Ga", "N", "N", "N", "N", "N", "N", "N", "N", "Ga", "Ga", "Ga", "Ga", "Ga", "Ga", "Ga", "Ga", "N", "N", "N", "N", "N", "N", "N", "N", "Ga", "Ga", "Ga", "Ga", "Ga", "Ga", "Ga", "Ga", "N", "N", "N", "N", "N", "N", "N", "N", "Ga", "Ga", "Ga", "Ga", "Ga", "Ga", "Ga", "Ga", "N", "N", "N", "N", "N", "N", "N", "N", "Ga", "Ga", "Ga", "Ga", "Ga", "Ga", "Ga", "Ga", "N", "N", "N", "N", "N", "N", "N", "N", "Ga", "Ga", "Ga", "Ga", "Ga", "Ga", "Ga", "Ga", "N", "N", "N", "N", "N", "N", "N", "Ga", "Ga", "Ga", "N", "Ga", "Ga", "Ga", "Ga", "Ga", "N", "N", "N", "N", "N", "N", "N", "Ga", "Ga", "Ga", "Ga", "N", "Ga", "Ga", "Ga", "Ga", "Si", "Ir", "Ir", "Si", "Si", "Si", "Ir", "Ir", "Ir", "Ir", "Si", "Ir", "Ir", "Si", "Si", "Ir", "Ir", "Ir", "Ir", "Ir", "Ir", "Si", "Si", "Si", "Ir", "Ir", "Ir", "Ir", "Ir", "Ir", "Si", "Si", "Si", "Ir", "Ir", "Ir", "Ir", "Ir", "Ir", "Si", "Si", "Si", "Ir", "Ir", "Ir", "Ir", "Ir", "Ir", "Si", "Si", "Si"], "cartesian_positions_angstrom": [[-7.429, 0.913, -15.847], [-3.189, 0.933, -15.56], [-11.547, 0.991, -15.386], [-7.056, 3.536, -15.03], [-1.519, 5.055, -14.208], [-4.789, 4.825, -14.413], [-0.321, 3.004, -14.096], [-8.471, 5.142, -14.156], [-10.681, 4.281, -14.044], [-5.433, 1.638, -14.075], [-9.191, 1.939, -13.796], [-3.165, 3.087, -13.847], [-3.135, 0.375, -12.844], [-12.592, 0.53, -12.761], [-6.421, 4.92, -12.689], [-7.477, 2.801, -12.555], [-11.201, 2.534, -12.552], [-10.176, 0.268, -12.461], [-1.601, 2.168, -12.356], [-4.932, 3.087, -12.352], [-9.644, 5.525, -10.775], [-7.908, 2.731, -10.74], [-11.152, 2.758, -10.738], [-3.203, 0.02, -10.677], [-1.582, 2.713, -10.674], [-6.369, 0.004, -10.632], [-12.759, -0.002, -10.646], [-4.755, 2.802, -10.627], [-7.971, 4.608, -10.138], [-1.614, 4.615, -10.135], [-9.528, 1.856, -10.094], [-11.213, 4.58, -10.046], [-6.35, 1.813, -10.02], [-3.191, 1.812, -10.001], [-12.724, 1.802, -10.003], [-4.77, 4.669, -9.994], [-7.994, 4.601, -8.151], [-9.56, 1.839, -8.142], [-1.597, 4.595, -8.13], [-11.159, 4.59, -8.102], [-6.372, 1.844, -8.081], [-12.743, 1.846, -8.068], [-3.188, 1.846, -8.064], [-4.781, 4.607, -8.052], [-7.974, 2.77, -7.476], [-9.568, 5.52, -7.478], [-6.395, 5.516, -7.465], [-0.011, 5.51, -7.468], [-1.59, 2.775, -7.452], [-11.146, 2.756, -7.451], [-3.174, -0.005, -7.446], [-4.78, 2.765, -7.433], [-9.566, 0.002, -5.523], [-11.152, 2.759, -5.506], [-6.387, -0.003, -5.511], [-7.975, 2.763, -5.522], [-3.184, -0.001, -5.498], [-4.784, 2.759, -5.491], [0.0, -0.004, -5.514], [-1.591, 2.762, -5.502], [-11.159, 4.603, -4.87], [0.002, 1.838, -4.87], [-7.976, 4.602, -4.869], [-9.562, 1.84, -4.867], [-4.786, 4.605, -4.868], [-6.382, 1.84, -4.869], [-1.592, 4.602, -4.862], [-3.185, 1.841, -4.864], [-11.16, 4.602, -2.917], [0.0, 1.841, -2.917], [-7.971, 4.602, -2.917], [-9.565, 1.841, -2.917], [-4.783, 4.602, -2.917], [-6.377, 1.841, -2.917], [-1.594, 4.602, -2.917], [-3.188, 1.841, -2.917], [-9.565, 0.0, -2.277], [-11.16, 2.761, -2.277], [-6.377, 0.0, -2.277], [-7.971, 2.761, -2.277], [-3.188, 0.0, -2.277], [-4.783, 2.761, -2.277], [0.0, 0.0, -2.277], [-1.594, 2.761, -2.277], [-9.565, 0.0, -0.32], [-11.16, 2.761, -0.32], [-6.377, 0.0, -0.32], [-7.971, 2.761, -0.32], [-3.188, 0.0, -0.32], [-4.783, 2.761, -0.32], [0.0, 0.0, -0.32], [-1.594, 2.761, -0.32], [-11.16, 4.602, 0.32], [0.0, 1.841, 0.32], [-7.971, 4.602, 0.32], [-9.565, 1.841, 0.32], [-4.783, 4.602, 0.32], [-6.377, 1.841, 0.32], [-1.594, 4.602, 0.32], [-3.188, 1.841, 0.32], [-11.16, 4.602, 2.277], [0.0, 1.841, 2.277], [-7.971, 4.602, 2.277], [-9.565, 1.841, 2.277], [-4.783, 4.602, 2.277], [-6.377, 1.841, 2.277], [-1.594, 4.602, 2.277], [-3.188, 1.841, 2.277], [-9.565, 0.0, 2.917], [-11.16, 2.761, 2.917], [-6.377, 0.0, 2.917], [-7.971, 2.761, 2.917], [-3.188, 0.0, 2.917], [-4.783, 2.761, 2.917], [0.0, 0.0, 2.917], [-1.594, 2.761, 2.917], [-9.545, 0.001, 4.878], [-11.139, 2.761, 4.859], [-6.385, 0.006, 4.886], [-7.962, 2.77, 4.894], [-3.211, -0.004, 4.86], [-4.81, 2.771, 4.878], [0.013, -0.005, 4.839], [-1.598, 2.757, 4.851], [-11.146, 4.606, 5.494], [0.015, 1.836, 5.458], [-7.961, 4.607, 5.568], [-9.549, 1.839, 5.532], [-4.806, 4.61, 5.543], [-6.387, 1.831, 5.563], [-1.593, 4.616, 5.452], [-3.212, 1.846, 5.472], [-1.584, 4.626, 7.373], [-11.153, 4.609, 7.432], [0.016, 1.829, 7.38], [-3.218, 1.854, 7.404], [-9.549, 1.837, 7.491], [-4.807, 4.62, 7.52], [-7.958, 4.611, 7.556], [-6.384, 5.518, 8.283], [-1.587, 2.771, 7.924], [-11.17, 2.769, 8.049], [-6.387, 1.815, 7.546], [0.003, 5.525, 8.061], [-7.969, 2.764, 8.188], [-4.789, 2.762, 8.119], [-9.588, -0.01, 8.156], [-3.157, 0.016, 8.04], [-1.574, 2.787, 9.811], [-11.228, 2.763, 9.976], [-0.028, 0.027, 10.008], [-7.996, 2.728, 10.141], [-3.04, 0.057, 9.962], [-9.713, -0.024, 10.1], [-4.745, 2.787, 10.07], [-6.331, 2.042, 10.935], [-0.067, 1.869, 10.601], [-9.663, 1.794, 10.685], [-3.098, 1.879, 10.603], [-6.236, 0.054, 10.342], [-1.535, 4.563, 10.694], [-11.34, 4.586, 10.858], [-4.425, 4.572, 10.755], [-8.611, 4.31, 11.133], [-6.354, 5.246, 12.091], [-10.458, 3.099, 12.748], [-1.78, 2.909, 12.58], [-12.55, 1.697, 13.296], [-3.724, 1.661, 13.21], [-8.604, 1.704, 13.304], [-12.552, 4.831, 13.443], [-8.162, 4.912, 13.487], [-4.308, 4.892, 13.228], [-6.173, 1.51, 13.63], [-6.186, 4.092, 14.633], [-10.527, 1.129, 14.653], [-1.985, 0.919, 14.66], [-10.52, 4.314, 14.758], [-1.949, 4.124, 14.487], [-12.748, 2.73, 15.493], [-4.119, 2.893, 15.166], [-8.152, 2.7, 15.36], [-4.575, 5.709, 15.86], [-8.442, 5.551, 16.165], [-12.5, 5.464, 16.175], [-1.842, 1.711, 16.881], [-6.416, 1.415, 16.72], [-10.39, 1.32, 16.981], [-2.182, 4.107, 16.799], [-6.331, 3.846, 17.05], [-10.434, 3.683, 17.012], [-4.087, 2.137, 17.872], [-8.309, 2.032, 18.234], [-12.467, 1.899, 18.186], [-4.216, 4.588, 18.038], [-8.36, 4.425, 18.313], [-12.694, 4.291, 18.215], [-1.954, 0.366, 18.827], [-6.164, 0.369, 18.951], [-10.372, 0.181, 19.044], [-1.92, 3.168, 19.501], [-6.155, 3.121, 19.782], [-10.396, 3.04, 19.821], [-4.124, 1.72, 20.213], [-8.329, 1.746, 20.641], [-12.446, 1.622, 20.531], [-4.013, 4.897, 20.409], [-8.309, 4.848, 20.657], [-12.544, 4.75, 20.534], [-1.959, 1.102, 21.426], [-6.211, 1.02, 21.69], [-10.398, 0.974, 21.74], [-1.902, 4.174, 21.693], [-6.262, 4.181, 21.936], [-10.471, 4.006, 21.987]]}}], "notes_on_the_results": {"notes": ["at electron barriers under 0.29 eV the Fermi level is inside r²SCAN's own conduction band, whose electrons may hold the barrier up", "the search could add or remove atoms at the chemical potentials given, as if from a reservoir, and the interface energy includes what that gained; had the two crystals been their only source, with pure elements left over, the same cells would give 1.90 J/m², or less if those elements reacted in turn"]}, "run_times": ["structure search with the learned potential PET-MAD, 2 runs (193 to 215 atoms): 930 to 1,627 s each on 16 vCPUs (AMD EPYC, Intel Xeon).", "r²SCAN relaxation in our DFT code, 2 runs (193 to 215 atoms): 674 to 746 s each on 16 vCPUs (Intel Xeon).", "r²SCAN single point in our DFT code (193 atoms): 2,144 s on 16 vCPUs (AMD EPYC).", "r²SCAN single point in our DFT code (215 atoms): 258 s on 16 vCPUs (AMD EPYC)."]}